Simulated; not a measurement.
{"material": "P-3m1 PtS₂(0001) on R-3c InF₃(0001)", "family": "junctions of semiconductors and insulators", "design": {"substrate": "InF3", "film": "PtS2", "fit": 1}, "method": "One abrupt interface between two stoichiometric slabs in vacuum, at 0 K, with the film strained to the substrate. Indices are on the axes of each space group's standard setting. Each crystal was relaxed beforehand in r²SCAN+rVV10 in VASP. The learned potential PET-MAD ranked its faces and endings, and with D3 chose the arrangement, and but for magnetic metals and some other magnets set the film's thinning and inner displacements and each slab's far face, which DFT holds as they are. r²SCAN+rVV10 in our DFT code (PAW, 480 eV, dipole correction) relaxed up to 6 Å on each side of the interface, and the same atoms of each slab alone, for up to three pairs of endings. The values are those of the pair with the highest work of separation less the cost of its two cuts, which is the potential's less what the bare slabs gain in DFT. Band edges are those of the unstrained bulk crystals in HSE06, plus any spin–orbit shift from r²SCAN in VASP, lined up by the atoms' potentials in each slab's middle, and followed to the interface along any field there.", "check_against_measurements": {"summary": "The valence offsets were compared with published measurements on 103 pairs, whatever face was measured, and the conduction offsets on 40, many of them derived from measured gaps. They were 0.91 and 0.93 eV off (root mean square). Half of the valence offsets were within 0.38 eV, but 19 missed by over 1 eV, and the worst by 3.9 eV. Sorted afterwards, those with a face that is said to be made neutral by a partly filled plane, or with a warning of a field, did no better than predicting no change, and those with a gap of over 6 eV were about 1.2 eV off. The work and the dipole are unchecked. About a fifth of the library was added after this comparison: most of its magnets, ordered alloys and semimetals, every crystal of over 24 atoms, and those with Pr, Nd or a noble gas.", "properties": {"valence offset": {"bar": "missed, with a mean error in a change of 0.92 eV, against a bar of 0.35 and 1.76 for predicting no change", "least_change_taken_as_resolved": "0.95 eV"}, "conduction offset": {"bar": "missed, with a mean error in a change of 0.70 eV, against a bar of 0.35 and 1.42 for predicting no change", "least_change_taken_as_resolved": "0.95 eV"}}}, "known_limit": "Our DFT code often warns that a k-mesh, which is shifted off Γ, lacks the crystal's symmetry. For 107 bulk crystals with that warning, the HSE06 gaps were within 0.1 eV of VASP's. Its effect on the slabs is untested.", "warnings": ["Nothing tests how far the two crystals would react in time, or whether this interface could be grown. Other faces, endings or oxygen contents can give very different values."], "caution": "Some of these results are doubtful; see the notes after them.", "substrate": {"formula": "InF3", "space_group": "R-3c", "lattice_lengths_A": [5.083, 5.083, 14.821], "face": "(0001)", "cells_in_the_ending": 2, "outer_planes_before_relaxing": "In, F₆ at 1.2 Å, In₂ at 2.5 Å", "on_the_relaxed_bare_face": "each element's outermost atom lies at a depth of 0.0 Å for F and 0.8 Å for In", "hse06_gap_eV": 6.44, "r2scan_rvv10_gap_without_spin_orbit_coupling_eV": 5.04, "spin_orbit_coupling_included": true, "bare_ionisation_energy_eV": 11.16, "bare_electron_affinity_eV": 4.72}, "film": {"formula": "PtS2", "space_group": "P-3m1", "lattice_lengths_A": [3.556, 3.556, 5.094], "face": "(0001)", "cells_in_the_ending": 1, "outer_planes_before_relaxing": "S, Pt at 1.2 Å, S at 2.5 Å", "on_the_relaxed_bare_face": "each element's outermost atom lies at a depth of 0.0 Å for S and 1.3 Å for Pt", "note": "The lattice lengths are the unstrained crystal's, and the bare levels the strained film's.", "hse06_gap_eV": 1.2, "r2scan_rvv10_gap_without_spin_orbit_coupling_eV": 0.73, "spin_orbit_coupling_included": true, "bare_ionisation_energy_eV": 5.87, "bare_electron_affinity_eV": 4.67}, "fit": "9 cells of PtS₂(0001) on 4 of InF₃(0001), with [2-1-10] along [1-210], in 89.5 Å² and 263 atoms; the film is strained by −4.7% and −4.7% in the plane and +6.9% along its normal", "values": {"valence_offset_eV": 5.08, "conduction_offset_eV": -0.16, "work_of_separation_J_per_m2": 0.14, "shortest_distance_across_A": 2.84, "interface_dipole_eV": -0.21, "alignment": "straddling (type I), with the lower conduction edge in PtS₂ and the higher valence edge in PtS₂"}, "standard_errors": {}, "definitions": {"valence_offset_eV": "The film's valence edge less the substrate's.", "conduction_offset_eV": "The film's conduction edge less the substrate's.", "work_of_separation_J_per_m2": "The energy to part the interface into two relaxed slabs, with the film still strained.", "shortest_distance_across_A": "The shortest distance between an atom of the substrate and one of the film.", "interface_dipole_eV": "How far joining raises the film's levels against the substrate's, from where a common vacuum level puts them."}, "search": ["the learned potential PET-MAD, with D3's dispersion, relaxed 32 placings, and has a work of separation of 0.19 J/m² for this one", "InF₃(0001) is made neutral by a partly filled outer plane, and ends, before relaxing and in 2 cells of its face, in In, F₆ at 1.2 Å, In₂ at 2.5 Å", "PtS₂ ends, before relaxing and in one cell of its face, in S, Pt at 1.2 Å, S at 2.5 Å"], "other_endings": [], "bonding": "shortest distance across 2.84 Å (S–In, the film's atom first); contacts within 1.17 times their covalent radii and 0.7 Å of both atoms' shortest: S–In 1.1 per nm² at 2.84 Å", "structure": {"cell_A": [[-10.165, 0.0, 0.0], [5.083, -8.804, 0.0], [0.0, 0.0, 57.6]], "symbols": "In F F F F F F In In F F F F F F In In F F F F F F In In F F F F F F In In F F F F F F In In F F F F F F In In F F F F F F In In F F F F F F In In F F F F F F In In F F F F F F In In F F F F F F In In F F F F F F In In F F F F F F In In F F F F F F In In F F F F F F In In F F F F F F In S Pt S S Pt S S Pt S S Pt S S Pt S S Pt S S Pt S S Pt S S Pt S S Pt S S Pt S S Pt S S Pt S S Pt S S Pt S S Pt S S Pt S S Pt S S Pt S S Pt S S Pt S S Pt S S Pt S S Pt S S Pt S S Pt S S Pt S S Pt S S Pt S S Pt S S Pt S S Pt S S Pt S S Pt S S Pt S S Pt S S Pt S S Pt S S Pt S S Pt S S Pt S S Pt S S Pt S S Pt S S Pt S", "substrate_atoms": 128, "positions_from_the_learned_potential_A": [[-4.9, -2.67, 7.64], [-2.79, -2.62, 6.87], [0.46, -3.31, 6.73], [-1.81, -5.17, 7.05], [-4.33, -6.94, 6.89], [-5.03, -4.46, 6.63], [2.29, -5.23, 6.74], [-2.24, -0.78, 7.58], [-6.12, -6.06, 7.48], [-0.73, -4.43, 9.28], [-3.57, -3.01, 9.25], [-0.91, -1.38, 9.13], [-6.06, -4.49, 8.98], [4.2, -7.34, 9.14], [-3.33, -5.94, 9.17], [-2.52, -4.42, 10.36], [2.53, -4.38, 10.4], [0.87, -4.37, 11.6], [0.81, -1.47, 11.6], [-1.67, -2.97, 11.6], [-4.21, -4.37, 11.6], [-1.74, -5.87, 11.6], [-4.21, -7.37, 11.6], [0.0, -2.93, 12.84], [-5.08, -2.93, 12.84], [-0.87, -1.5, 14.07], [-0.81, -4.4, 14.07], [-5.95, -7.3, 14.07], [-3.41, -5.9, 14.07], [-5.89, -4.4, 14.07], [-3.41, -2.9, 14.07], [-2.54, -1.47, 15.31], [-5.08, -5.87, 15.31], [-6.76, -5.83, 16.54], [-4.28, -7.34, 16.54], [0.87, -4.44, 16.54], [-1.67, -5.83, 16.54], [-1.74, -2.93, 16.54], [-4.21, -4.44, 16.54], [-7.62, -4.4, 17.78], [-2.54, -4.4, 17.78], [1.67, -2.97, 19.01], [-0.81, -1.47, 19.01], [-5.95, -4.37, 19.01], [-3.41, -2.97, 19.01], [-3.35, -5.87, 19.01], [-0.87, -4.37, 19.01], [0.03, -2.92, 20.21], [-5.08, -3.0, 20.24], [-4.11, -7.51, 21.52], [-4.6, -4.78, 21.31], [3.23, -6.01, 21.67], [-1.61, -2.91, 21.53], [1.09, -4.45, 21.16], [-1.81, -5.83, 21.64], [-5.08, -6.19, 22.82], [-2.76, -1.37, 22.74], [-6.28, -4.79, 23.84], [-5.49, -7.75, 23.96], [-3.5, -5.56, 24.0], [0.1, -3.95, 23.45], [-3.67, -3.22, 23.05], [-1.66, -2.39, 24.17], [-1.91, -4.41, 23.26], [-2.36, -7.07, 7.64], [-0.25, -7.02, 6.87], [3.0, -7.72, 6.73], [-4.35, -0.77, 7.05], [-6.88, -2.54, 6.89], [-7.57, -0.06, 6.63], [-0.25, -0.82, 6.74], [0.3, -5.18, 7.58], [-8.66, -1.65, 7.48], [-3.27, -0.03, 9.28], [-1.03, -7.41, 9.25], [1.64, -5.78, 9.13], [-8.6, -0.09, 8.98], [1.66, -2.93, 9.14], [-5.87, -1.54, 9.17], [-5.06, -0.01, 10.36], [5.07, -8.78, 10.4], [3.41, -8.77, 11.6], [3.35, -5.87, 11.6], [0.87, -7.37, 11.6], [-1.67, -8.77, 11.6], [-4.28, -1.47, 11.6], [-6.76, -2.97, 11.6], [2.54, -7.34, 12.84], [-2.54, -7.34, 12.84], [1.67, -5.9, 14.07], [1.74, -8.8, 14.07], [-8.49, -2.9, 14.07], [-5.95, -1.5, 14.07], [-3.35, -8.8, 14.07], [-0.87, -7.3, 14.07], [0.0, -5.87, 15.31], [-7.62, -1.47, 15.31], [-9.3, -1.43, 16.54], [-6.82, -2.93, 16.54], [-1.67, -0.04, 16.54], [-4.21, -1.43, 16.54], [0.81, -7.34, 16.54], [-6.76, -0.04, 16.54], [-5.08, -8.8, 17.78], [0.0, -8.8, 17.78], [4.21, -7.37, 19.01], [1.74, -5.87, 19.01], [-3.41, -8.77, 19.01], [-0.87, -7.37, 19.01], [-5.89, -1.47, 19.01], [1.67, -8.77, 19.01], [2.48, -7.36, 20.22], [-2.53, -7.27, 20.21], [-6.72, -2.96, 21.65], [-1.52, -8.75, 21.26], [-9.19, -1.64, 21.64], [0.82, -7.44, 21.58], [-1.78, -0.02, 21.5], [-4.12, -1.43, 21.18], [-7.42, -1.18, 22.68], [2.05, -4.5, 22.97], [-2.18, -8.24, 23.76], [-7.92, -2.65, 24.0], [-5.4, -1.0, 23.39], [1.77, -8.7, 24.06], [-1.03, -6.07, 24.26], [1.5, -6.26, 23.9], [-0.03, -7.69, 23.49], [-5.11, -0.58, 50.97], [-5.11, -2.54, 49.63], [-6.8, -1.56, 48.31], [-5.1, -0.57, 45.54], [-5.1, -2.53, 44.21], [-6.8, -1.55, 42.88], [-5.1, -0.57, 40.09], [-5.1, -2.53, 38.76], [-6.8, -1.55, 37.44], [-5.1, -0.57, 34.64], [-5.1, -2.53, 33.32], [-6.8, -1.55, 31.99], [-5.09, -0.58, 29.24], [-5.09, -2.54, 27.92], [-6.78, -1.56, 26.58], [-8.49, -0.58, 50.97], [-8.49, -2.54, 49.63], [-0.02, -1.56, 48.31], [-8.49, -0.57, 45.54], [-8.49, -2.53, 44.21], [-0.02, -1.55, 42.88], [-8.49, -0.57, 40.09], [-8.49, -2.53, 38.76], [-0.02, -1.55, 37.44], [-8.49, -0.57, 34.64], [-8.49, -2.53, 33.32], [-0.02, -1.55, 31.99], [-8.49, -0.58, 29.21], [-8.48, -2.54, 27.89], [-0.01, -1.55, 26.55], [-1.72, -0.58, 50.97], [-1.72, -2.54, 49.63], [-3.41, -1.56, 48.31], [-1.71, -0.57, 45.54], [-1.71, -2.53, 44.21], [-3.41, -1.55, 42.88], [-1.71, -0.57, 40.09], [-1.71, -2.53, 38.76], [-3.41, -1.55, 37.44], [-1.71, -0.57, 34.64], [-1.71, -2.53, 33.32], [-3.41, -1.55, 31.99], [-1.7, -0.57, 29.22], [-1.7, -2.53, 27.91], [-3.4, -1.57, 26.59], [-1.72, -6.45, 50.97], [-1.72, -8.41, 49.63], [-3.41, -7.43, 48.31], [-1.71, -6.44, 45.54], [-1.71, -8.4, 44.21], [-3.41, -7.42, 42.88], [-1.71, -6.44, 40.09], [-1.71, -8.4, 38.76], [-3.41, -7.42, 37.44], [-1.71, -6.44, 34.64], [-1.71, -8.4, 33.32], [-3.41, -7.42, 31.99], [-1.69, -6.44, 29.21], [-1.71, -8.41, 27.91], [-3.4, -7.42, 26.57], [-5.11, -6.45, 50.97], [-5.11, -8.41, 49.63], [3.37, -7.43, 48.31], [-5.1, -6.44, 45.54], [-5.1, -8.4, 44.21], [3.37, -7.42, 42.88], [-5.1, -6.44, 40.09], [-5.1, -8.4, 38.76], [3.37, -7.42, 37.44], [-5.1, -6.44, 34.64], [-5.1, -8.4, 33.32], [3.37, -7.42, 31.99], [-5.09, -6.44, 29.2], [-5.09, -8.4, 27.88], [3.36, -7.44, 26.56], [1.67, -6.45, 50.97], [1.67, -8.41, 49.63], [-0.02, -7.43, 48.31], [1.67, -6.44, 45.54], [1.67, -8.4, 44.21], [-0.02, -7.42, 42.88], [1.67, -6.44, 40.09], [1.67, -8.4, 38.76], [-0.02, -7.42, 37.44], [1.67, -6.44, 34.64], [1.67, -8.4, 33.32], [-0.02, -7.42, 31.99], [1.67, -6.44, 29.2], [1.69, -8.41, 27.91], [-0.0, -7.47, 26.58], [-3.41, -3.51, 50.97], [-3.41, -5.47, 49.63], [-5.11, -4.49, 48.31], [-3.41, -3.5, 45.54], [-3.41, -5.46, 44.21], [-5.1, -4.49, 42.88], [-3.41, -3.5, 40.09], [-3.41, -5.46, 38.76], [-5.1, -4.49, 37.44], [-3.41, -3.5, 34.64], [-3.41, -5.46, 33.32], [-5.1, -4.49, 31.99], [-3.39, -3.51, 29.23], [-3.39, -5.47, 27.9], [-5.09, -4.49, 26.59], [-6.8, -3.51, 50.97], [-6.8, -5.47, 49.63], [1.67, -4.49, 48.31], [-6.8, -3.5, 45.54], [-6.8, -5.46, 44.21], [1.67, -4.49, 42.88], [-6.8, -3.5, 40.09], [-6.8, -5.46, 38.76], [1.67, -4.49, 37.44], [-6.8, -3.5, 34.64], [-6.8, -5.46, 33.32], [1.67, -4.49, 31.99], [-6.8, -3.52, 29.23], [-6.8, -5.48, 27.89], [1.69, -4.48, 26.55], [-0.02, -3.51, 50.97], [-0.02, -5.47, 49.63], [-1.72, -4.49, 48.31], [-0.02, -3.5, 45.54], [-0.02, -5.46, 44.21], [-1.71, -4.49, 42.88], [-0.02, -3.5, 40.09], [-0.02, -5.46, 38.76], [-1.71, -4.49, 37.44], [-0.02, -3.5, 34.64], [-0.02, -5.46, 33.32], [-1.71, -4.49, 31.99], [-0.0, -3.54, 29.19], [-0.01, -5.47, 27.86], [-1.71, -4.46, 26.58]], "relaxed_positions_A": [[-4.9, -2.67, 7.64], [-2.79, -2.62, 6.87], [0.46, -3.31, 6.73], [-1.81, -5.17, 7.05], [-4.33, -6.94, 6.89], [-5.03, -4.46, 6.63], [2.29, -5.23, 6.74], [-2.24, -0.78, 7.58], [-6.12, -6.06, 7.48], [-0.73, -4.43, 9.28], [-3.57, -3.01, 9.25], [-0.91, -1.38, 9.13], [-6.06, -4.49, 8.98], [4.2, -7.34, 9.14], [-3.33, -5.94, 9.17], [-2.52, -4.42, 10.36], [2.53, -4.38, 10.4], [0.87, -4.37, 11.6], [0.81, -1.47, 11.6], [-1.67, -2.97, 11.6], [-4.21, -4.37, 11.6], [-1.74, -5.87, 11.6], [-4.21, -7.37, 11.6], [0.0, -2.93, 12.84], [-5.08, -2.93, 12.84], [-0.87, -1.5, 14.07], [-0.81, -4.4, 14.07], [-5.95, -7.3, 14.07], [-3.41, -5.9, 14.07], [-5.89, -4.4, 14.07], [-3.41, -2.9, 14.07], [-2.54, -1.47, 15.31], [-5.08, -5.87, 15.31], [-6.76, -5.83, 16.54], [-4.28, -7.34, 16.54], [0.87, -4.44, 16.54], [-1.67, -5.83, 16.54], [-1.74, -2.93, 16.54], [-4.21, -4.44, 16.54], [-7.62, -4.4, 17.78], [-2.54, -4.4, 17.78], [1.67, -2.97, 19.01], [-0.81, -1.47, 19.01], [-5.95, -4.37, 19.01], [-3.41, -2.97, 19.01], [-3.35, -5.87, 19.01], [-0.87, -4.37, 19.01], [0.04, -2.91, 20.25], [-5.07, -3.0, 20.27], [-4.11, -7.52, 21.49], [-4.55, -4.77, 21.28], [3.25, -5.99, 21.63], [-1.62, -2.92, 21.51], [1.14, -4.47, 21.11], [-1.82, -5.78, 21.62], [-5.06, -6.19, 22.8], [-2.77, -1.35, 22.74], [-6.22, -4.73, 23.76], [-5.53, -7.81, 23.83], [-3.47, -5.58, 23.95], [0.12, -3.91, 23.31], [-3.68, -3.2, 23.05], [-1.62, -2.35, 24.11], [-1.91, -4.37, 23.29], [-2.36, -7.07, 7.64], [-0.25, -7.02, 6.87], [3.0, -7.72, 6.73], [-4.35, -0.77, 7.05], [-6.88, -2.54, 6.89], [-7.57, -0.06, 6.63], [-0.25, -0.82, 6.74], [0.3, -5.18, 7.58], [-8.66, -1.65, 7.48], [-3.27, -0.03, 9.28], [-1.03, -7.41, 9.25], [1.64, -5.78, 9.13], [-8.6, -0.09, 8.98], [1.66, -2.93, 9.14], [-5.87, -1.54, 9.17], [-5.06, -0.01, 10.36], [5.07, -8.78, 10.4], [3.41, -8.77, 11.6], [3.35, -5.87, 11.6], [0.87, -7.37, 11.6], [-1.67, -8.77, 11.6], [-4.28, -1.47, 11.6], [-6.76, -2.97, 11.6], [2.54, -7.34, 12.84], [-2.54, -7.34, 12.84], [1.67, -5.9, 14.07], [1.74, -8.8, 14.07], [-8.49, -2.9, 14.07], [-5.95, -1.5, 14.07], [-3.35, -8.8, 14.07], [-0.87, -7.3, 14.07], [0.0, -5.87, 15.31], [-7.62, -1.47, 15.31], [-9.3, -1.43, 16.54], [-6.82, -2.93, 16.54], [-1.67, -0.04, 16.54], [-4.21, -1.43, 16.54], [0.81, -7.34, 16.54], [-6.76, -0.04, 16.54], [-5.08, -8.8, 17.78], [0.0, -8.8, 17.78], [4.21, -7.37, 19.01], [1.74, -5.87, 19.01], [-3.41, -8.77, 19.01], [-0.87, -7.37, 19.01], [-5.89, -1.47, 19.01], [1.67, -8.77, 19.01], [2.45, -7.36, 20.26], [-2.51, -7.26, 20.24], [-6.72, -2.93, 21.63], [-1.56, -8.83, 21.17], [-9.13, -1.64, 21.62], [0.83, -7.45, 21.67], [-1.78, -0.04, 21.46], [-4.1, -1.43, 21.14], [-7.39, -1.14, 22.7], [2.08, -4.47, 22.95], [-2.13, -8.16, 23.69], [-7.91, -2.62, 23.98], [-5.35, -0.97, 23.39], [1.87, -8.68, 24.05], [-0.98, -5.99, 24.23], [1.59, -6.19, 23.93], [0.06, -7.66, 23.67], [-5.07, -0.57, 51.08], [-5.07, -2.53, 49.74], [-6.76, -1.55, 48.43], [-5.06, -0.57, 45.65], [-5.07, -2.52, 44.32], [-6.76, -1.55, 43.0], [-5.06, -0.57, 40.2], [-5.07, -2.52, 38.88], [-6.76, -1.55, 37.55], [-5.06, -0.57, 34.76], [-5.07, -2.52, 33.43], [-6.76, -1.55, 32.1], [-5.08, -0.57, 29.18], [-5.08, -2.52, 27.86], [-6.77, -1.54, 26.53], [-8.46, -0.57, 51.08], [-8.46, -2.53, 49.74], [0.01, -1.55, 48.43], [-8.45, -0.57, 45.65], [-8.45, -2.52, 44.32], [0.02, -1.55, 43.0], [-8.45, -0.57, 40.2], [-8.45, -2.52, 38.88], [0.02, -1.55, 37.55], [-8.45, -0.57, 34.76], [-8.45, -2.52, 33.43], [0.02, -1.55, 32.1], [-8.46, -0.56, 29.17], [-8.47, -2.52, 27.85], [0.01, -1.53, 26.52], [-1.68, -0.57, 51.08], [-1.68, -2.53, 49.74], [-3.37, -1.55, 48.43], [-1.68, -0.57, 45.65], [-1.68, -2.52, 44.32], [-3.37, -1.55, 43.0], [-1.68, -0.57, 40.2], [-1.68, -2.52, 38.88], [-3.37, -1.55, 37.55], [-1.68, -0.57, 34.76], [-1.68, -2.52, 33.43], [-3.37, -1.55, 32.1], [-1.69, -0.56, 29.17], [-1.69, -2.52, 27.85], [-3.39, -1.56, 26.54], [-1.68, -6.44, 51.08], [-1.68, -8.4, 49.74], [-3.37, -7.42, 48.43], [-1.68, -6.43, 45.65], [-1.68, -8.39, 44.32], [-3.37, -7.42, 43.0], [-1.68, -6.43, 40.2], [-1.68, -8.39, 38.88], [-3.37, -7.42, 37.55], [-1.68, -6.43, 34.76], [-1.68, -8.39, 33.43], [-3.37, -7.42, 32.1], [-1.67, -6.43, 29.15], [-1.69, -8.4, 27.85], [-3.39, -7.42, 26.52], [-5.07, -6.44, 51.08], [-5.07, -8.4, 49.74], [3.4, -7.42, 48.43], [-5.06, -6.43, 45.65], [-5.07, -8.39, 44.32], [3.41, -7.42, 43.0], [-5.06, -6.43, 40.2], [-5.07, -8.39, 38.88], [3.41, -7.42, 37.55], [-5.06, -6.43, 34.76], [-5.07, -8.39, 33.43], [3.41, -7.42, 32.1], [-5.08, -6.43, 29.16], [-5.08, -8.39, 27.85], [3.4, -7.41, 26.52], [1.71, -6.44, 51.08], [1.71, -8.4, 49.74], [0.01, -7.42, 48.43], [1.71, -6.43, 45.65], [1.71, -8.39, 44.32], [0.02, -7.42, 43.0], [1.71, -6.43, 40.2], [1.71, -8.39, 38.88], [0.02, -7.42, 37.55], [1.71, -6.43, 34.76], [1.71, -8.39, 33.43], [0.02, -7.42, 32.1], [1.68, -6.43, 29.14], [1.71, -8.4, 27.85], [0.02, -7.46, 26.51], [-3.37, -3.51, 51.08], [-3.37, -5.47, 49.74], [-5.07, -4.49, 48.43], [-3.37, -3.5, 45.65], [-3.37, -5.46, 44.32], [-5.06, -4.48, 43.0], [-3.37, -3.5, 40.2], [-3.37, -5.46, 38.88], [-5.06, -4.48, 37.55], [-3.37, -3.5, 34.76], [-3.37, -5.46, 33.43], [-5.06, -4.48, 32.1], [-3.38, -3.5, 29.17], [-3.38, -5.45, 27.85], [-5.07, -4.47, 26.53], [-6.76, -3.51, 51.08], [-6.76, -5.47, 49.74], [1.71, -4.49, 48.43], [-6.76, -3.5, 45.65], [-6.76, -5.46, 44.32], [1.71, -4.48, 43.0], [-6.76, -3.5, 40.2], [-6.76, -5.46, 38.88], [1.71, -4.48, 37.55], [-6.76, -3.5, 34.76], [-6.76, -5.46, 33.43], [1.71, -4.48, 32.1], [-6.78, -3.5, 29.17], [-6.77, -5.46, 27.84], [1.72, -4.46, 26.5], [0.01, -3.51, 51.08], [0.01, -5.47, 49.74], [-1.68, -4.49, 48.43], [0.02, -3.5, 45.65], [0.02, -5.46, 44.32], [-1.68, -4.48, 43.0], [0.02, -3.5, 40.2], [0.02, -5.46, 38.88], [-1.68, -4.48, 37.55], [0.02, -3.5, 34.76], [0.02, -5.46, 33.43], [-1.68, -4.48, 32.1], [0.01, -3.53, 29.13], [0.01, -5.45, 27.79], [-1.71, -4.44, 26.51]], "largest_force_eV_per_A": 0.065}, "notes_on_the_results": {"warnings": ["InF₃'s bare levels, and so the dipole, are those of its partly filled plane, and may be far from a real surface's. So may the line-up, where the crystals hardly bond.", "The joined cell has rearranged, moving an atom of In in InF₃ by 2.5 Å, and another search could end elsewhere.", "Alone, the slab of InF₃ has rearranged, moving an atom of In by 2.2 Å. Its bare levels are that slab's, and the work is measured against it.", "The calculated cell of InF₃ differs in shape from its measured one by over 5%, so the fit and the strains may not be the real crystal's."]}, "run_times": ["structure search with the learned potential PET-MAD and D3 (263 atoms): 740 s on 16 vCPUs (AMD EPYC).", "r²SCAN+rVV10 potentials and edges of a bulk crystal in our DFT code, 2 runs (3 to 8 atoms): 4 to 10 s each on 16 vCPUs (AMD EPYC).", "HSE06 band edges of a bulk crystal in our DFT code, 2 runs (3 to 8 atoms): 6 to 8 s each on 16 vCPUs (Intel Xeon).", "r²SCAN+rVV10 relaxation of a slab in our DFT code, 4 runs (128 to 263 atoms): 110 to 3,869 s each on 16 vCPUs (Intel Xeon).", "r²SCAN+rVV10 single point of a slab in our DFT code (263 atoms): 928 s on 60 vCPUs (Intel Xeon).", "r²SCAN+rVV10 single point of a slab in our DFT code, 2 runs (128 to 135 atoms): 198 to 232 s each on 16 vCPUs (Intel Xeon)."]}